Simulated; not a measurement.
{"formula": "ScInSe2", "space_group": "R3m", "property": "surface energy and work function", "of": {"face": "(0 1 -1 2)", "terminations": ["Se, with Sc at 0.64 Å, Se at 1.29 Å and In at 1.73 Å beneath it as cut", "In, with Se at 0.43 Å beneath it as cut"]}, "method": {"name": "r²SCAN+rVV10 on a slab", "program": "dft", "known_error": "In our r²SCAN tests, work functions were 0.2 eV too low on average and up to 0.7 (37 faces of 16 crystals), and five elements' mean surface energies within 21% of measurement; compounds' are untested."}, "notes": ["The surface stress is rough: in our test on one face of a metal, it went from 0.8 to 1.9 N/m with the mesh and the thickness.", "The cut breaks 6.4 In–Se (3.21 to 3.24 Å) and 6.4 Sc–Se (2.71 to 2.72 Å) bonds per nm², for the two new faces together.", "The slab's two sides differ, so its energy and stress are their means, and any pair of numbers is in the order of the terminations.", "The slab is bare and stoichiometric. A learned potential (PET-OMat) chose its cut and starting positions, from which r²SCAN+rVV10 relaxed it, with its middle held. A reconstruction may have been missed, and no other thickness was tried."], "caution": "Some of these results are doubtful; see the notes after them.", "values": {"mean_surface_energy_J_per_m2": 0.59, "work_function_eV": [5.07, 3.83], "mean_tensile_surface_stress_averaged_over_directions_N_per_m": 0.1, "outer_atoms_move_out_from_slab_middle_A": [{"Se": 0.01}, {"In": -0.51}]}, "structure": {"cell": {"a": 3.869, "c": 23.192}, "sites": [["Sc", "3a", 0, 0, 0], ["In", "3a", 0, 0, 0.168], ["Se", "3a", 0, 0, 0.3999], ["Se", "3a", 0, 0, 0.6007]], "relaxed_in": "r²SCAN+rVV10", "starting_structure": "a calculated one from the Alexandria database", "slab": {"atoms": 20, "thickness_A": 16.1, "surface_cell": {"a": 3.87, "b": 8.05, "gamma": 90.0}}}, "ground_state": {"method": "r²SCAN+rVV10", "program": "dft", "energy_above_hull_meV_per_atom": 46, "magnetic_order": "none"}, "notes_on_the_results": {"notes": ["Relaxing moves In atoms by up to 1.1 Å, so the values are of a face that has rearranged, and may no longer end as it was cut.", "Another cut of this face gives 0.55 J/m², as the mean of its two sides.", "The remaining notes are on the crystal's structure and ground state.", "Another structure of this formula, one built by analogy with a form of TlScSe₂, in space group R-3m, lies 10 meV per atom below the crystal.", "In r²SCAN+rVV10, a gap as narrow as this crystal's is often half the real one, or less."]}, "run_times": {"this_property": ["The learned potential PET-OMat, first guess at the structure, which DFT may not use (4 atoms): 10 s on 4 vCPUs (AMD EPYC).", "The learned potential PET-OMat, screening and relaxations of candidate slabs, 3 runs (at most 128 atoms): from 54 s (1 face) to 2.0 min (12 faces) on 16 vCPUs (AMD EPYC), summing to 4.0 min.", "r²SCAN+rVV10 relaxation in a fixed cell, 4 runs (cell with vacuum): from 46 s (16 atoms, 60 k-points, 5 steps) to 3.4 min (40 atoms, 25 k-points, 8 steps) on 16 vCPUs (AMD EPYC), summing to 6.9 min.", "r²SCAN+rVV10 single point, 6 runs: from 37 s (8 atoms, 1,029 k-points) to 2.2 min (40 atoms, 49 k-points, cell with vacuum) on 16 vCPUs (AMD EPYC), summing to 6.2 min.", "r²SCAN+rVV10 single point, 2 runs (4 atoms): 78 s (1,960 k-points) and 84 s (2,058 k-points) on 4 vCPUs (AMD EPYC).", "r²SCAN+rVV10 single point with band energies, 3 runs (cell with vacuum): from 59 s (16 atoms, 126 k-points, bands at 26 k-points) to 3.8 min (40 atoms, 49 k-points, bands at 20 k-points) on 16 vCPUs (AMD EPYC), summing to 6.2 min.", "Together these used 6.4 vCPU-hours.", "These runs were for 4 cuts of its faces together."]}}